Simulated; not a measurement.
{"formula": "Li3NpSn2S6", "space_group": "C2/m", "property": "Bader charges", "method": {"name": "r²SCAN, with Bader's analysis of the density", "program": "our DFT code", "known_error": "In our tests on over 100 crystals, our DFT code's and VASP's mean charges of an element differed by 0.01 e in the median, and by about 0.3 e at most, in perchlorates, where our DFT code's match a calculation with all the electrons."}, "notes": ["A Bader charge is not an oxidation state: in a salt it's usually smaller, and in an alloy it also counts how the atoms share the space.", "Our own script averages the atoms' charges, and gives any maximum of the density on a bond between two like atoms of a non-metal or metalloid to those atoms.", "Electrons between the atoms, as in an electride, count as an atom's unless the density has a maximum there.", "The values leave out spin–orbit coupling.", "The remaining notes are on the crystal's structure and ground state.", "A partly filled 5f shell has several states in r²SCAN, and a calculation can end in one that is up to 0.1 eV per atom above the lowest, with another gap and another ranking of the magnetic orders.", "The ground state's moments on neptunium are the spins alone, without the orbital moments that spin–orbit coupling brings. The real moments on neptunium, and their order, may be quite different, or they may vanish.", "r²SCAN can give a metal moments that are too large, or that the real one lacks, and can choose the wrong order."], "caution": "The crystal's structure or ground state is in some doubt; see the notes after the results.", "values": {"mean_charges_e": {"Li": 0.91, "Np": 2.0, "Sn": 1.2, "S": -1.19}, "mean_basin_volumes_Å3": {"Li": 4.0, "Np": 18.9, "Sn": 19.6, "S": 29.9}}, "structure": {"cell": {"a": 6.884, "b": 11.843, "c": 6.541, "beta": 110.77}, "sites": [["Li", "2a", 0, 0, 0], ["Li", "4g", 0, 0.3281, 0], ["Np", "2d", 0, 0.5, 0.5], ["Sn", "4h", 0, 0.1656, 0.5], ["S", "4i", 0.2637, 0, 0.7509], ["S", "8j", 0.2466, 0.3385, 0.7535]], "relaxed_in": "r²SCAN", "starting_structure": "a calculated one from the Alexandria database"}, "ground_state": {"method": "r²SCAN", "program": "our DFT code", "energy_above_hull_meV_per_atom": 74, "magnetic_order": "antiferromagnetic", "kind_of_order_is_decided_in_this_method": false}, "notes_on_the_results": {"notes": ["The remaining notes are on the crystal's structure and ground state.", "The magnetic order is undecided, since the lowest states are too close to rank with confidence.", "The ground state's Fermi level lies about 0.4 eV below a gap of about 0.3 eV, with 2 holes between them for every 24 atoms. r²SCAN puts the filled 5f levels of neptunium too high and the empty ones too low, which can close a gap."]}, "run_times": {"this_property": ["Our DFT code, r²SCAN single point with Bader charges (24 atoms, 180 k-points, spin-polarised): 3.9 min on 16 vCPUs (Intel Xeon)."]}}